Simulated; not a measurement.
{"formula": "NH4Zn4(NH3)(PO4)3", "space_group": "P-1", "property": "spin–orbit splittings at the band edges", "method": {"name": "r²SCAN with spin–orbit coupling", "program": "dft", "known_error": "In our tests on 11 semiconductors with no atom heavier than tellurium, r²SCAN's split-off energies were typically 5% under the measured ones (in Carrier and Wei, arXiv:cond-mat/0403409), while its gaps are usually too narrow, and its spin splittings have had only one test against measurement (Sakano et al., arXiv:1205.3005)."}, "notes": ["The bands, and so the gap, were made self-consistent with spin–orbit coupling, with no atom moved.", "The crystal has an inversion, which with time reversal keeps every level twofold, so no band's spins are split.", "Coordinates of k are in the reciprocal axes of the conventional cell.", "The remaining notes are on the crystal's structure and ground state.", "The gap in r²SCAN is typically 20 to 30% too narrow, by our tests."], "structure": {"cell": {"a": 5.18, "b": 7.979, "c": 15.908, "alpha": 94.11, "beta": 92.96, "gamma": 108.45}, "sites": [["Zn", "2i", 0.091, 0.4248, 0.1147], ["Zn", "2i", 0.1771, 1.0048, 0.892], ["Zn", "2i", 0.2145, 0.8348, 0.5401], ["Zn", "2i", 0.3852, 0.3643, 0.3702], ["P", "2i", 0.1788, 0.7581, 0.7267], ["P", "2i", 0.2141, 0.7974, 0.0516], ["P", "2i", 0.3696, 0.2421, 0.5621], ["O", "2i", 0.0164, 0.736, 0.6381], ["O", "2i", 0.0128, 0.6298, 0.081], ["O", "2i", 0.0333, 0.5966, 0.7727], ["O", "2i", 0.0637, 0.2096, 0.549], ["O", "2i", 0.15, 0.7939, 0.9539], ["O", "2i", 0.1769, 0.9632, 0.0967], ["O", "2i", 0.1804, 0.9338, 0.7732], ["O", "2i", 0.431, 0.0726, 0.585], ["O", "2i", 0.4725, 0.7654, 0.7123], ["O", "2i", 0.4884, 0.7087, 0.5221], ["O", "2i", 0.5014, 0.3859, 0.6337], ["O", "2i", 0.5087, 0.797, 0.0672], ["N", "2i", 0.171, 0.8496, 0.2783], ["N", "2i", 0.4551, 0.4005, 0.1104], ["H", "2i", 0.023, 0.9089, 0.2841], ["H", "2i", 0.0862, 0.7145, 0.2698], ["H", "2i", 0.2713, 0.8971, 0.2269], ["H", "2i", 0.3087, 0.8835, 0.3315], ["H", "2i", 0.3963, 0.4856, 0.9003], ["H", "2i", 0.4542, 0.3058, 0.0638], ["H", "2i", 0.4887, 0.6394, 0.834]], "relaxed_in": "r²SCAN", "starting_structure": "a calculated one from the Materials Project"}, "values": {"r²SCAN_gap_without_the_coupling_eV": 4.47, "r²SCAN_gap_with_the_coupling_eV": 4.47, "valence_top_at": "zone-boundary point k = (0.5, 0, −0.5)", "conduction_bottom_at": "Γ", "valence_spin_splitting_meV": 0, "valence_spin_splitting_coefficient_α_eV_Å": 0, "conduction_spin_splitting_meV": 0, "conduction_spin_splitting_coefficient_α_eV_Å": 0}, "ground_state": {"method": "r²SCAN", "program": "dft", "energy_above_hull_meV_per_atom": 0, "magnetic_order": "none"}, "notes_on_the_results": {"notes": ["Without the coupling, neither edge is a threefold level that lies clear of the other bands, so no split-off energy is given."]}, "run_times": {"this_property": ["r²SCAN+SOC single point with band energies (56 atoms, 20 k-points, with a search for the band edges over many further k-points): 29 s on 16 vCPUs (AMD EPYC)."]}}